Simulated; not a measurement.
{"formula": "MgCd3O4", "space_group": "P-43m", "property": "point defect", "of": {"defect": "Cl on O's site"}, "method": {"name": "HSE06 supercell at one k-point, with the atoms held where r²SCAN left them after a search in PBEsol, and corrected for its size", "program": "VASP 6.6.1, with our DFT code for the band gap and the permittivities, and pydefect 0.10.1 for the correction"}, "notes": ["Charges from +1 to −1 were calculated, in a supercell of 64 atoms whose images lie 9.9 Å apart. There, at one mean-value k-point, away from Γ, VASP relaxed ten defect structures with PBEsol, and then, with r²SCAN, the best at each charge that the defect held. A relaxation stops, often at its first step in the second functional, once it is predicted to gain under 4 meV more in the first or 8 meV in the second, and that gain is counted. One that runs out of steps may have up to 50 meV left. The size correction (after Kumagai and Oba) uses a static permittivity of 9.4.", "Only the nearest neighbours are listed, so longer bonds may be left out.", "A shallow level's depth isn't the hybrid's own, since the model takes its mass and permittivity from the study in r²SCAN.", "The remaining notes are on the crystal's structure and ground state.", "The gap of an oxide of Zn, Cd, In or tetravalent Sn in r²SCAN is often half the real one."], "caution": "Some of these results are doubtful; see the notes after them.", "structure": {"cell": {"a": 4.938}, "sites": [["Mg", "1a", 0, 0, 0], ["Cd", "3c", 0, 0.5, 0.5], ["O", "4e", 0.2315, 0.2315, 0.2315]], "relaxed_in": "r²SCAN", "starting_structure": "a calculated one from the Alexandria database"}, "values": {"host_band_gap_eV": 1.83, "stable_charges": [1, 0], "transition_levels": [{"charges": "+1/0", "above_valence_band_eV": 1.8, "below_conduction_band_eV": 0.03, "kind": "shallow donor"}]}, "ground_state": {"method": "r²SCAN", "program": "our DFT code", "energy_above_hull_meV_per_atom": 110, "magnetic_order": "none"}, "notes_on_the_results": {"notes": ["VASP then ran HSE06 on two of the defect's structures and on the perfect cell, with the atoms held. Those are the states that were stable in r²SCAN or might become so, and the hybrid hasn't tested any other charge. The valence-band top is the perfect cell's highest level, moved by r²SCAN's step from its k-point to the true top, and the gap of 1.8 eV is HSE06's by our DFT code.", "As the Fermi level rises through the gap, the defect's charge goes from +1 to 0. (+1/0) is shallow: no deeper state of its electron was found, and a hydrogen-like model with a calculated band mass of 0.19 free-electron masses binds it by roughly 0.029 eV. No negative state was found to be stable in the gap.", "Counting from the valence-band top, the study from r²SCAN's energies, in the same gap, has (+1/0) shallow, about 0.029 eV from the conduction-band bottom by a hydrogen-like model.", "At a charge of +1, it has 1 Mg at 2.41 Å and 3 Cd at 2.59 Å, where O had 1 Mg at 1.98 Å and 3 Cd at 2.20 Å.", "In HSE06 some of the charge is in a band at a charge of 0, so that state is left out.", "At a charge of −1 the extra electrons spread widely from each of the search's usual starting structures that settled in PBEsol, whose conduction band lies too low. So four distorted starting structures were relaxed again at a k-point where that band lies 1.30 eV higher. None gave a settled structure with those electrons localised in the gap. A DX centre isn't ruled out.", "These further numbers aren't settled. A state at a charge of 0 isn't counted, since some of the charge is in a band. If it is counted, then by HSE06's own states, at +1 and 0, (+1/0) lies 0.51 eV inside the conduction band. The energy of so spread an electron depends on the cell. At its one k-point, the perfect crystal's lowest empty level lies 0.82 eV above the conduction-band bottom, and the electron gains up to 0.14 eV by exchange with itself.", "The remaining notes are on the crystal's structure and ground state.", "Another structure of this formula, one built by analogy with a form of CaCd₃O₄, in space group Cmmm, lies 49 meV per atom below the crystal."], "on_the_method": {"known_error": "Twenty donors' levels were 0.13 eV from measured ones on average, but the eight deeper than 0.1 eV were 0.3 off and the worst 1.2."}}, "run_times": {"this_property": ["Our DFT code, r²SCAN single point (8 atoms, 5×5×5 k-mesh): 4 s on 4 vCPUs (AMD EPYC 9R45).", "Our DFT code, HSE06 single point (8 atoms, 128 k-points): 15 s on 16 vCPUs (AMD EPYC).", "Our DFT code, HSE06 single point with band energies (8 atoms, 128 k-points, bands at 1 k-point): 24 s on 16 vCPUs (AMD EPYC).", "Our DFT code, r²SCAN single point with band energies (8 atoms, 256 k-points, bands at 4 k-points): 8 s on 4 vCPUs (AMD EPYC).", "Our DFT code, r²SCAN DFPT Γ-point phonons, permittivity and Born charges with their ground state (8 atoms, 256 k-points, further k-points of its own for the field's response): 47 s on 16 vCPUs (AMD EPYC).", "pydefect, finite-size charge corrections, 10 runs: 2 to 3 s each on 4 vCPUs, summing to 21 s.", "Its runs, timed or not, include those on the perfect crystal, and the semilocal search for the defect's structures."]}}